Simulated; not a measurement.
{"formula": "CuZn2AlS4", "space_group": "I-42m", "property": "self-trapping of a carrier as a small polaron", "of": {"carrier": "hole"}, "method": {"name": "r²SCAN supercell at one k-point, searched from several distortions in PBEsol, with the carrier's self-interaction avoided by taking its energy from an orbital of the distorted, neutral cell and its forces from a run with a twentieth of it, and corrected for the cell's size", "program": "VASP 6.6.1, with our DFT code for the permittivities, and pydefect 0.10.1 for the correction", "known_error": "In 34 cases in oxides and halides, of which only three were free holes, it agreed with measurement on whether a carrier traps itself."}, "notes": ["A starting distortion around a single atom was calculated for Cu and S, and for no other element.", "The remaining notes are on the crystal's structure and ground state.", "r²SCAN puts Cu's and Ag's filled d levels too high, so such a compound's gap is typically 0.6 to 1.1 eV too narrow, and can close."], "caution": "Some of these results are doubtful; see the notes after them.", "values": {"trapping_energy_eV": 0.0}, "structure": {"cell": {"a": 5.343, "c": 10.63}, "sites": [["Cu", "2a", 0, 0, 0], ["Zn", "4d", 0, 0.5, 0.25], ["Al", "2b", 0, 0, 0.5], ["S", "8i", 0.2463, 0.2463, 0.3786]], "relaxed_in": "r²SCAN", "starting_structure": "a calculated one, made by putting other elements into a structure from the Materials Project or the Crystallography Open Database and relaxing it with the learned potential PET-OMat"}, "ground_state": {"method": "r²SCAN", "program": "our DFT code", "energy_above_hull_meV_per_atom": 1, "magnetic_order": "none"}, "notes_on_the_results": {"notes": ["The supercell has 48 atoms, and its images lie 10.0 Å apart. In that cell, at one mean-value k-point, away from Γ, VASP relaxed five starting distortions with PBEsol, in which none bound the hole, and then the likeliest of them with r²SCAN. In r²SCAN, at that k-point, the undistorted cell's highest filled orbital is 68% on Cu and 27% on S, counting only what lies within spheres about the atoms.", "No self-trapped hole was found. Held on a single Cu (one with 4 S neighbours), it costs 0.04 eV more than a free hole at the valence-band top, and is on the verge of spreading out. So the trapping energy is given as 0, though that cost is within this method's error. A large polaron, wider than the cell, isn't ruled out."]}, "run_times": {"this_property": ["Our DFT code, r²SCAN single point (8 atoms, 75 k-points): 4 s on 4 vCPUs (AMD EPYC).", "Our DFT code, r²SCAN DFPT Γ-point phonons, permittivity and Born charges with their ground state (8 atoms, 5×5×5 k-mesh, further k-points of its own for the field's response): 45 s on 4 vCPUs (AMD EPYC 9R45).", "pydefect, finite-size charge corrections, 3 runs: 2 to 4 s each on 4 vCPUs (AMD EPYC), summing to 9 s."]}}